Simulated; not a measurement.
{"material": "amorphous ScYO₃ on 4H-SiC", "family": "amorphous insulators on GaN and silicon carbide", "design": {"channel": "4H-SiC", "host": "Y", "guest": "Sc", "share": 0.5, "nitrogen": 0}, "what": "band alignment of amorphous ScYO₃ on 4H-SiC(0001)", "method": "The line-up is the mean of 10 stacks in r²SCAN, and the insulator's edges are the median of 6 vibrating cells in dielectric-dependent PBE0. All were quenched with the learned potential PET-MAD. The channel's edges are HSE06's, with spin–orbit coupling. The code is our DFT code, but for the channel's lattice and spin–orbit shift and the permittivity, which are VASP's. The interfaces are abrupt, with no interlayer. A stack has a gap if r²SCAN gives it over 0.3 eV at its one k-point. The others are averaged in, and the barriers are unsound if they are the majority. The optical permittivity is from r²SCAN in VASP.", "check_against_measurements": {"summary": "Barriers for holes were compared with 18 photoemission values from three groups, mostly of simple oxides on GaN. A change of insulator within one group's values was 0.63 eV off, against 1.03 eV for predicting no change, but among the metal oxides alone it was hardly better than predicting no change. Barriers for electrons failed the same check (1.6 eV off, no better than no change), and oxynitrides, the interface's own dipole and the other properties are unchecked.", "properties": {"barrier for holes": {"bar": "missed, with an error in a change of 0.63 eV, where 0.5 was allowed and predicting no change gives 1.03", "least_change_taken_as_resolved": "0.65 eV"}}, "failed": {"barrier for electrons": "an error in a change of 1.63 eV, against a bar of 0.50 and 1.60 for predicting no change"}}, "known_limit": "Against 12 measured cases on GaN and SiC, ten of this method's conduction edges were within about 0.8 eV, as often high as low. MgO's was about 3 eV too low, and that of an oxide of Al and Ti 1.5 eV too high. So a change in the barrier for electrons between insulators was no better than predicting none.", "caveats": ["By our own rule, a cell is partly crystallised if its cations' strongest Bragg peak is over half a perfect crystal's. Glassy ones have 0.15 to 0.4 of it, and some lie between.", "The hybrid's gaps of these glasses can miss those of real films by about 2 eV either way. Silica's is 9.9 eV against a measured 8.9 (Afanas'ev and Stesmans, 2000), and MgO's barriers on GaN are 2.3 eV for holes and 0.1 for electrons, against a measured 1.2 and 2.8 (Supardan and colleagues, 2019)."], "percent_of_stacks_with_a_gap": 100.0, "channel_gap_ev": 3.137, "values": {"electron_barrier_ev": 0.345, "hole_barrier_ev": 2.399, "insulator_gap_ev": 5.881, "density_g_cm3": 4.396, "optical_permittivity": 3.976}, "standard_errors_of_sampling": {"electron_barrier_ev": 0.112, "hole_barrier_ev": 0.04, "insulator_gap_ev": 0.114, "density_g_cm3": 0.033, "optical_permittivity": 0.021}, "partly_crystallised_but_counted_with_the_rest": {"stacks": "4 of 10", "cells_of_the_glass": "2 of 6"}, "definitions": "The barrier for holes is the channel's valence edge less the insulator's, and that for electrons is the insulator's conduction edge less the channel's. By our own rule, the glass's valence edge passes over one filled level for every 20 anions, which in oxides usually puts it 0.2 to 0.7 eV under the highest, and with nitrogen can put it further. Its conduction edge passes over up to as many empty levels that are spread over fewer than ten atoms.", "run_times": ["r²SCAN and HSE06 on the channel's crystal in our DFT code (8 atoms): 8 s on 16 vCPUs (Intel Xeon).", "melt, quench and vibrations of the glass with PET-MAD, 6 runs (100 atoms): 1,968 to 2,043 s each on 4 vCPUs (AMD EPYC).", "r²SCAN relaxation of the glass in our DFT code, 6 runs (100 atoms): 74 to 296 s each on 16 vCPUs (AMD EPYC).", "levels of the glass in our DFT code, once with HSE06 and twice with dielectric-dependent PBE0, 6 runs (100 atoms): 212 to 437 s each on 16 vCPUs (AMD EPYC, Intel Xeon).", "melt and quench of the insulator on the channel with PET-MAD, 10 runs (275 atoms): 1,069 to 1,766 s each on 16 vCPUs (AMD EPYC).", "r²SCAN relaxation of the stack in our DFT code, 10 runs (371 atoms): 182 to 312 s each on 16 vCPUs (AMD EPYC, Intel Xeon)."]}